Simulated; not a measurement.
{"formula": "CeFeSiN", "space_group": "P4/nmm", "property": "Bader charges", "method": {"name": "r²SCAN, with Bader's analysis of the density", "program": "our DFT code", "known_error": "In our tests on over 100 crystals, our DFT code's and VASP's mean charges of an element differed by 0.01 e in the median, and by about 0.3 e at most, in perchlorates, where our DFT code's match a calculation with all the electrons."}, "notes": ["A Bader charge is not an oxidation state: in a salt it's usually smaller, and in an alloy it also counts how the atoms share the space.", "Our own script averages the atoms' charges, and gives any maximum of the density on a bond between two like atoms of a non-metal or metalloid to those atoms.", "Electrons between the atoms, as in an electride, count as an atom's unless the density has a maximum there.", "The remaining notes are on the crystal's structure and ground state.", "r²SCAN leaves the 4f electron of trivalent Ce at the Fermi level, which can make an insulator a metal. A partly filled 4f shell has several states in r²SCAN, and a calculation can end in one that is up to 0.1 eV per atom above the lowest.", "r²SCAN can give a metal moments that are too large, or that the real one lacks, and can choose the wrong order."], "structure": {"origin_choice": 2, "cell": {"a": 3.734, "c": 8.538}, "sites": [["Ce", "2c", 0.25, 0.25, 0.3461], ["Fe", "2a", 0.75, 0.25, 0], ["Si", "2c", 0.25, 0.25, 0.8362], ["N", "2c", 0.25, 0.25, 0.6281]], "relaxed_in": "r²SCAN", "starting_structure": "a calculated one from the Alexandria database"}, "values": {"mean_charges_e": {"Ce": 1.74, "Fe": -0.02, "Si": 0.31, "N": -2.03}, "mean_basin_volumes_Å3": {"Ce": 18.4, "Fe": 13.1, "Si": 13.4, "N": 14.7}}, "ground_state": {"method": "r²SCAN", "program": "our DFT code", "energy_above_hull_meV_per_atom": 0, "magnetic_order": "ferromagnetic"}, "run_times": {"this_property": ["Our DFT code, r²SCAN single point with Bader charges (8 atoms, 784 k-points, spin-polarised): 47 s on 4 vCPUs (AMD EPYC)."]}}